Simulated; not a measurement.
{"formula": "Ca2Co2B2P4O16(OH)2·4H2O", "space_group": "P-1", "property": "infrared spectrum", "method": {"name": "r²SCAN+U (U = 2.3 eV on Co), from the harmonic vibrations at Γ and the Born charges, with those charges from Berry phases, and with the electronic permittivity in HSE06", "program": "dft", "known_error": "In our tests of r²SCAN on 200 measured infrared and Raman lines of 41 crystals, half of the frequencies were within 1.6% and nine in ten within 7%, soft ones worst, but no intensity was compared with a measurement; none of those tests was on a magnet."}, "notes": ["In our tests HSE06's electronic permittivity was 5% below the measured one in MnO, and 7 to 25% below PBEsol+U's in four oxides.", "By symmetry, the optical modes are 63Ag, seen in Raman spectra alone; and 60Au, seen in infrared spectra alone.", "Only a few kinds of bond are examined in naming a mode's motion, so it may also stretch others.", "The lines are at their harmonic, transverse frequencies, and a negative one is imaginary. Stability away from Γ wasn't calculated. Intensities are areas, averaged over directions and for a mole of the formula as it's written. A relative one has the largest as 100, and is null where symmetry forbids the line. Only the main shares of the kinetic energy are given.", "Harmonic stretches of bonds to H lie several per cent above the real ones.", "The remaining notes are on the crystal's structure and ground state.", "In our tests on oxides, the gap in r²SCAN with a U missed measured ones by 0.5 eV on average, and was about as often too wide as too narrow.", "r²SCAN+U can choose the wrong magnetic order, or give one to a crystal that really has none."], "caution": "Some of these results are doubtful; see the notes after them.", "values": {"infrared_active_lines": 60, "strongest_line_cm-1": 3520, "its_intensity_km_per_mol": 3968, "total_intensity_km_per_mol": 35508, "highest_polar_longitudinal_frequency_cm-1": 3728, "lines": [{"frequency_cm-1": -5, "symmetry": "Au", "relative_intensity": 4, "raman_active": false, "kinetic_energy": "O 95%", "motion": "shifts H₂O groups"}, {"frequency_cm-1": 89, "symmetry": "Ag", "relative_intensity": null, "raman_active": true, "kinetic_energy": "O 64%, Ca 23%"}, {"frequency_cm-1": 106, "symmetry": "Ag", "relative_intensity": null, "raman_active": true, "kinetic_energy": "O 49%, Ca 42%"}, {"frequency_cm-1": 107, "symmetry": "Au", "relative_intensity": 0, "raman_active": false, "kinetic_energy": "O 49%, Co 21%, Ca 16%"}, {"frequency_cm-1": 113, "symmetry": "Ag", "relative_intensity": null, "raman_active": true, "kinetic_energy": "O 74%", "motion": "shifts H₂O groups"}, {"frequency_cm-1": 121, "symmetry": "Ag", "relative_intensity": null, "raman_active": true, "kinetic_energy": "O 56%, Ca 24%"}, {"frequency_cm-1": 127, "symmetry": "Au", "relative_intensity": 0, "raman_active": false, "kinetic_energy": "O 53%, Ca 25%"}, {"frequency_cm-1": 133, "symmetry": "Ag", "relative_intensity": null, "raman_active": true, "kinetic_energy": "O 54%, Co 28%"}, {"frequency_cm-1": 136, "symmetry": "Ag", "relative_intensity": null, "raman_active": true, "kinetic_energy": "O 52%, Co 35%"}, {"frequency_cm-1": 138, "symmetry": "Au", "relative_intensity": 0, "raman_active": false, "kinetic_energy": "O 61%, Co 20%"}, {"frequency_cm-1": 150, "symmetry": "Ag", "relative_intensity": null, "raman_active": true, "kinetic_energy": "O 62%, Co 17%"}, {"frequency_cm-1": 155, "symmetry": "Au", "relative_intensity": 2, "raman_active": false, "kinetic_energy": "O 47%, Co 27%, Ca 21%"}, {"frequency_cm-1": 158, "symmetry": "Au", "relative_intensity": 5, "raman_active": false, "kinetic_energy": "O 65%"}, {"frequency_cm-1": 164, "symmetry": "Ag", "relative_intensity": null, "raman_active": true, "kinetic_energy": "O 71%, Co 18%", "motion": "bends H₂B₂P₄O₁₈ groups"}, {"frequency_cm-1": 166, "symmetry": "Au", "relative_intensity": 0, "raman_active": false, "kinetic_energy": "O 66%"}, {"frequency_cm-1": 180, "symmetry": "Ag", "relative_intensity": null, "raman_active": true, "kinetic_energy": "O 67%"}, {"frequency_cm-1": 182, "symmetry": "Au", "relative_intensity": 1, "raman_active": false, "kinetic_energy": "O 51%, Co 19%, Ca 16%"}, {"frequency_cm-1": 184, "symmetry": "Ag", "relative_intensity": null, "raman_active": true, "kinetic_energy": "O 57%, Co 25%"}, {"frequency_cm-1": 189, "symmetry": "Ag", "relative_intensity": null, "raman_active": true, "kinetic_energy": "O 63%, Co 24%"}, {"frequency_cm-1": 200, "symmetry": "Ag", "relative_intensity": null, "raman_active": true, "kinetic_energy": "O 52%, Ca 25%, Co 15%"}, {"frequency_cm-1": 201, "symmetry": "Au", "relative_intensity": 2, "raman_active": false, "kinetic_energy": "O 64%, P 18%", "motion": "bends H₂B₂P₄O₁₈ groups"}, {"frequency_cm-1": 211, "symmetry": "Au", "relative_intensity": 2, "raman_active": false, "kinetic_energy": "O 64%"}, {"frequency_cm-1": 217, "symmetry": "Au", "relative_intensity": 4, "raman_active": false, "kinetic_energy": "O 73%", "motion": "bends H₂B₂P₄O₁₈ groups"}, {"frequency_cm-1": 219, "symmetry": "Ag", "relative_intensity": null, "raman_active": true, "kinetic_energy": "O 45%, Co 36%"}, {"frequency_cm-1": 224, "symmetry": "Ag", "relative_intensity": null, "raman_active": true, "kinetic_energy": "O 73%"}, {"frequency_cm-1": 233, "symmetry": "Au", "relative_intensity": 4, "raman_active": false, "kinetic_energy": "O 49%, Ca 23%, Co 20%"}, {"frequency_cm-1": 234, "symmetry": "Ag", "relative_intensity": null, "raman_active": true, "kinetic_energy": "O 73%"}, {"frequency_cm-1": 245, "symmetry": "Au", "relative_intensity": 1, "raman_active": false, "kinetic_energy": "O 61%, Ca 17%", "motion": "bends H₂B₂P₄O₁₈ groups"}, {"frequency_cm-1": 245, "symmetry": "Ag", "relative_intensity": null, "raman_active": true, "kinetic_energy": "O 76%", "motion": "bends H₂B₂P₄O₁₈ groups"}, {"frequency_cm-1": 246, "symmetry": "Ag", "relative_intensity": null, "raman_active": true, "kinetic_energy": "O 61%, Co 19%", "motion": "bends H₂B₂P₄O₁₈ groups"}, {"frequency_cm-1": 251, "symmetry": "Ag", "relative_intensity": null, "raman_active": true, "kinetic_energy": "O 80%"}, {"frequency_cm-1": 256, "symmetry": "Au", "relative_intensity": 17, "raman_active": false, "kinetic_energy": "O 61%, Co 16%"}, {"frequency_cm-1": 265, "symmetry": "Au", "relative_intensity": 4, "raman_active": false, "kinetic_energy": "O 63%, Ca 16%"}, {"frequency_cm-1": 271, "symmetry": "Ag", "relative_intensity": null, "raman_active": true, "kinetic_energy": "O 61%, P 19%, Ca 16%", "motion": "bends H₂B₂P₄O₁₈ groups"}, {"frequency_cm-1": 278, "symmetry": "Au", "relative_intensity": 13, "raman_active": false, "kinetic_energy": "O 71%", "motion": "bends H₂B₂P₄O₁₈ groups"}, {"frequency_cm-1": 279, "symmetry": "Ag", "relative_intensity": null, "raman_active": true, "kinetic_energy": "Ca 52%, O 39%"}, {"frequency_cm-1": 295, "symmetry": "Au", "relative_intensity": 6, "raman_active": false, "kinetic_energy": "O 71%", "motion": "bends H₂B₂P₄O₁₈ groups"}, {"frequency_cm-1": 306, "symmetry": "Ag", "relative_intensity": null, "raman_active": true, "kinetic_energy": "O 73%", "motion": "bends H₂B₂P₄O₁₈ groups"}, {"frequency_cm-1": 311, "symmetry": "Au", "relative_intensity": 3, "raman_active": false, "kinetic_energy": "O 72%", "motion": "bends H₂B₂P₄O₁₈ groups"}, {"frequency_cm-1": 321, "symmetry": "Au", "relative_intensity": 3, "raman_active": false, "kinetic_energy": "O 54%, H 30%"}, {"frequency_cm-1": 327, "symmetry": "Ag", "relative_intensity": null, "raman_active": true, "kinetic_energy": "O 68%, Ca 21%"}, {"frequency_cm-1": 329, "symmetry": "Au", "relative_intensity": 14, "raman_active": false, "kinetic_energy": "O 54%, H 35%"}, {"frequency_cm-1": 338, "symmetry": "Au", "relative_intensity": 5, "raman_active": false, "kinetic_energy": "O 86%", "motion": "bends H₂B₂P₄O₁₈ groups"}, {"frequency_cm-1": 340, "symmetry": "Ag", "relative_intensity": null, "raman_active": true, "kinetic_energy": "O 80%", "motion": "bends H₂B₂P₄O₁₈ groups"}, {"frequency_cm-1": 362, "symmetry": "Ag", "relative_intensity": null, "raman_active": true, "kinetic_energy": "O 87%", "motion": "bends H₂B₂P₄O₁₈ groups"}, {"frequency_cm-1": 381, "symmetry": "Au", "relative_intensity": 0, "raman_active": false, "kinetic_energy": "O 85%", "motion": "bends H₂B₂P₄O₁₈ groups"}, {"frequency_cm-1": 388, "symmetry": "Ag", "relative_intensity": null, "raman_active": true, "kinetic_energy": "O 81%", "motion": "bends H₂B₂P₄O₁₈ groups"}, {"frequency_cm-1": 389, "symmetry": "Au", "relative_intensity": 0, "raman_active": false, "kinetic_energy": "O 77%, H 18%", "motion": "bends H₂B₂P₄O₁₈ groups"}, {"frequency_cm-1": 402, "symmetry": "Ag", "relative_intensity": null, "raman_active": true, "kinetic_energy": "O 83%", "motion": "bends H₂B₂P₄O₁₈ groups"}, {"frequency_cm-1": 409, "symmetry": "Au", "relative_intensity": 0, "raman_active": false, "kinetic_energy": "O 77%", "motion": "stretches Co–O"}, {"frequency_cm-1": 417, "symmetry": "Au", "relative_intensity": 2, "raman_active": false, "kinetic_energy": "O 85%", "motion": "bends H₂B₂P₄O₁₈ groups"}, {"frequency_cm-1": 417, "symmetry": "Ag", "relative_intensity": null, "raman_active": true, "kinetic_energy": "O 76%", "motion": "stretches Co–O"}, {"frequency_cm-1": 432, "symmetry": "Ag", "relative_intensity": null, "raman_active": true, "kinetic_energy": "O 76%, H 16%", "motion": "bends H₂B₂P₄O₁₈ groups"}, {"frequency_cm-1": 433, "symmetry": "Au", "relative_intensity": 2, "raman_active": false, "kinetic_energy": "O 84%", "motion": "bends H₂B₂P₄O₁₈ groups"}, {"frequency_cm-1": 460, "symmetry": "Ag", "relative_intensity": null, "raman_active": true, "kinetic_energy": "O 61%, H 33%", "motion": "bends H₂B₂P₄O₁₈ groups"}, {"frequency_cm-1": 462, "symmetry": "Au", "relative_intensity": 7, "raman_active": false, "kinetic_energy": "O 56%, H 29%", "motion": "bends H₂B₂P₄O₁₈ groups"}, {"frequency_cm-1": 478, "symmetry": "Ag", "relative_intensity": null, "raman_active": true, "kinetic_energy": "O 48%, H 43%"}, {"frequency_cm-1": 486, "symmetry": "Ag", "relative_intensity": null, "raman_active": true, "kinetic_energy": "H 47%, O 42%"}, {"frequency_cm-1": 501, "symmetry": "Au", "relative_intensity": 15, "raman_active": false, "kinetic_energy": "O 59%, H 20%", "motion": "bends H₂B₂P₄O₁₈ groups"}, {"frequency_cm-1": 510, "symmetry": "Au", "relative_intensity": 19, "raman_active": false, "kinetic_energy": "O 60%, H 17%, P 17%", "motion": "bends H₂B₂P₄O₁₈ groups"}, {"frequency_cm-1": 515, "symmetry": "Ag", "relative_intensity": null, "raman_active": true, "kinetic_energy": "O 64%, P 25%", "motion": "bends H₂B₂P₄O₁₈ groups"}, {"frequency_cm-1": 522, "symmetry": "Au", "relative_intensity": 7, "raman_active": false, "kinetic_energy": "O 71%, H 18%", "motion": "bends H₂B₂P₄O₁₈ groups"}, {"frequency_cm-1": 530, "symmetry": "Ag", "relative_intensity": null, "raman_active": true, "kinetic_energy": "O 69%, H 18%", "motion": "bends H₂B₂P₄O₁₈ groups"}, {"frequency_cm-1": 531, "symmetry": "Au", "relative_intensity": 11, "raman_active": false, "kinetic_energy": "O 73%, H 15%", "motion": "bends H₂B₂P₄O₁₈ groups"}, {"frequency_cm-1": 535, "symmetry": "Ag", "relative_intensity": null, "raman_active": true, "kinetic_energy": "O 67%, P 18%", "motion": "bends H₂B₂P₄O₁₈ groups"}, {"frequency_cm-1": 543, "symmetry": "Ag", "relative_intensity": null, "raman_active": true, "kinetic_energy": "O 53%, H 30%, P 16%", "motion": "bends H₂B₂P₄O₁₈ groups"}, {"frequency_cm-1": 552, "symmetry": "Au", "relative_intensity": 4, "raman_active": false, "kinetic_energy": "O 71%, P 19%", "motion": "bends H₂B₂P₄O₁₈ groups"}, {"frequency_cm-1": 559, "symmetry": "Ag", "relative_intensity": null, "raman_active": true, "kinetic_energy": "H 54%, O 35%"}, {"frequency_cm-1": 565, "symmetry": "Au", "relative_intensity": 3, "raman_active": false, "kinetic_energy": "O 67%, P 27%", "motion": "bends H₂B₂P₄O₁₈ groups"}, {"frequency_cm-1": 577, "symmetry": "Au", "relative_intensity": 4, "raman_active": false, "kinetic_energy": "O 50%, H 40%"}, {"frequency_cm-1": 589, "symmetry": "Ag", "relative_intensity": null, "raman_active": true, "kinetic_energy": "O 70%, P 22%", "motion": "bends H₂B₂P₄O₁₈ groups"}, {"frequency_cm-1": 603, "symmetry": "Ag", "relative_intensity": null, "raman_active": true, "kinetic_energy": "O 60%, H 17%, P 16%", "motion": "bends H₂B₂P₄O₁₈ groups"}, {"frequency_cm-1": 616, "symmetry": "Au", "relative_intensity": 10, "raman_active": false, "kinetic_energy": "O 51%, H 27%, P 19%", "motion": "bends H₂B₂P₄O₁₈ groups"}, {"frequency_cm-1": 630, "symmetry": "Ag", "relative_intensity": null, "raman_active": true, "kinetic_energy": "H 53%, O 41%"}, {"frequency_cm-1": 638, "symmetry": "Au", "relative_intensity": 3, "raman_active": false, "kinetic_energy": "O 57%, H 32%"}, {"frequency_cm-1": 653, "symmetry": "Au", "relative_intensity": 2, "raman_active": false, "kinetic_energy": "H 60%, O 30%", "motion": "turns H₂O groups"}, {"frequency_cm-1": 655, "symmetry": "Ag", "relative_intensity": null, "raman_active": true, "kinetic_energy": "O 56%, H 39%"}, {"frequency_cm-1": 694, "symmetry": "Ag", "relative_intensity": null, "raman_active": true, "kinetic_energy": "O 75%"}, {"frequency_cm-1": 703, "symmetry": "Au", "relative_intensity": 10, "raman_active": false, "kinetic_energy": "H 93%", "motion": "turns H₂O groups"}, {"frequency_cm-1": 728, "symmetry": "Au", "relative_intensity": 9, "raman_active": false, "kinetic_energy": "O 69%, P 20%"}, {"frequency_cm-1": 730, "symmetry": "Ag", "relative_intensity": null, "raman_active": true, "kinetic_energy": "H 85%", "motion": "turns H₂O groups"}, {"frequency_cm-1": 816, "symmetry": "Au", "relative_intensity": 5, "raman_active": false, "kinetic_energy": "H 89%", "motion": "turns H₂O groups"}, {"frequency_cm-1": 836, "symmetry": "Ag", "relative_intensity": null, "raman_active": true, "kinetic_energy": "H 83%", "motion": "turns H₂O groups"}, {"frequency_cm-1": 847, "symmetry": "Au", "relative_intensity": 12, "raman_active": false, "kinetic_energy": "O 50%, B 34%", "motion": "stretches P–O"}, {"frequency_cm-1": 857, "symmetry": "Ag", "relative_intensity": null, "raman_active": true, "kinetic_energy": "O 34%, B 28%, H 25%"}, {"frequency_cm-1": 872, "symmetry": "Au", "relative_intensity": 12, "raman_active": false, "kinetic_energy": "B 45%, O 42%"}, {"frequency_cm-1": 900, "symmetry": "Ag", "relative_intensity": null, "raman_active": true, "kinetic_energy": "H 46%, O 38%"}, {"frequency_cm-1": 913, "symmetry": "Au", "relative_intensity": 44, "raman_active": false, "kinetic_energy": "H 63%, O 23%"}, {"frequency_cm-1": 925, "symmetry": "Au", "relative_intensity": 49, "raman_active": false, "kinetic_energy": "O 51%, H 24%, P 19%", "motion": "stretches P–O"}, {"frequency_cm-1": 929, "symmetry": "Ag", "relative_intensity": null, "raman_active": true, "kinetic_energy": "O 48%, H 26%, P 19%"}, {"frequency_cm-1": 950, "symmetry": "Ag", "relative_intensity": null, "raman_active": true, "kinetic_energy": "B 56%, O 35%", "motion": "stretches B–O antisymmetrically"}, {"frequency_cm-1": 976, "symmetry": "Ag", "relative_intensity": null, "raman_active": true, "kinetic_energy": "O 61%, B 20%", "motion": "stretches P–O"}, {"frequency_cm-1": 993, "symmetry": "Ag", "relative_intensity": null, "raman_active": true, "kinetic_energy": "O 72%, P 16%", "motion": "stretches P–O"}, {"frequency_cm-1": 996, "symmetry": "Au", "relative_intensity": 15, "raman_active": false, "kinetic_energy": "O 61%, B 27%", "motion": "stretches P–O symmetrically"}, {"frequency_cm-1": 1020, "symmetry": "Au", "relative_intensity": 37, "raman_active": false, "kinetic_energy": "O 68%, P 23%", "motion": "stretches P–O"}, {"frequency_cm-1": 1032, "symmetry": "Ag", "relative_intensity": null, "raman_active": true, "kinetic_energy": "O 50%, B 37%"}, {"frequency_cm-1": 1037, "symmetry": "Au", "relative_intensity": 8, "raman_active": false, "kinetic_energy": "O 42%, B 40%, P 15%"}, {"frequency_cm-1": 1044, "symmetry": "Au", "relative_intensity": 83, "raman_active": false, "kinetic_energy": "O 47%, P 33%, B 18%", "motion": "stretches P–O antisymmetrically"}, {"frequency_cm-1": 1055, "symmetry": "Ag", "relative_intensity": null, "raman_active": true, "kinetic_energy": "O 58%, P 41%", "motion": "stretches P–O antisymmetrically"}, {"frequency_cm-1": 1070, "symmetry": "Ag", "relative_intensity": null, "raman_active": true, "kinetic_energy": "O 53%, P 42%", "motion": "stretches P–O antisymmetrically"}, {"frequency_cm-1": 1074, "symmetry": "Au", "relative_intensity": 75, "raman_active": false, "kinetic_energy": "O 58%, P 36%", "motion": "stretches P–O antisymmetrically"}, {"frequency_cm-1": 1084, "symmetry": "Au", "relative_intensity": 0, "raman_active": false, "kinetic_energy": "O 62%, B 20%", "motion": "stretches P–O"}, {"frequency_cm-1": 1098, "symmetry": "Ag", "relative_intensity": null, "raman_active": true, "kinetic_energy": "O 54%, B 35%"}, {"frequency_cm-1": 1115, "symmetry": "Ag", "relative_intensity": null, "raman_active": true, "kinetic_energy": "O 69%, P 29%", "motion": "stretches P–O"}, {"frequency_cm-1": 1122, "symmetry": "Au", "relative_intensity": 5, "raman_active": false, "kinetic_energy": "O 69%, P 24%"}, {"frequency_cm-1": 1150, "symmetry": "Au", "relative_intensity": 34, "raman_active": false, "kinetic_energy": "O 54%, P 43%", "motion": "stretches P–O antisymmetrically"}, {"frequency_cm-1": 1152, "symmetry": "Ag", "relative_intensity": null, "raman_active": true, "kinetic_energy": "O 57%, P 43%", "motion": "stretches P–O antisymmetrically"}, {"frequency_cm-1": 1276, "symmetry": "Ag", "relative_intensity": null, "raman_active": true, "kinetic_energy": "H 79%", "motion": "bends H₂B₂P₄O₁₈ groups"}, {"frequency_cm-1": 1278, "symmetry": "Au", "relative_intensity": 12, "raman_active": false, "kinetic_energy": "H 76%", "motion": "bends H₂B₂P₄O₁₈ groups"}, {"frequency_cm-1": 1590, "symmetry": "Au", "relative_intensity": 5, "raman_active": false, "kinetic_energy": "H 93%", "motion": "bends H₂O groups"}, {"frequency_cm-1": 1593, "symmetry": "Ag", "relative_intensity": null, "raman_active": true, "kinetic_energy": "H 92%", "motion": "bends H₂O groups"}, {"frequency_cm-1": 1625, "symmetry": "Au", "relative_intensity": 8, "raman_active": false, "kinetic_energy": "H 93%", "motion": "bends H₂O groups"}, {"frequency_cm-1": 1626, "symmetry": "Ag", "relative_intensity": null, "raman_active": true, "kinetic_energy": "H 93%", "motion": "bends H₂O groups"}, {"frequency_cm-1": 3356, "symmetry": "Ag", "relative_intensity": null, "raman_active": true, "kinetic_energy": "H 94%", "motion": "stretches O–H"}, {"frequency_cm-1": 3363, "symmetry": "Au", "relative_intensity": 76, "raman_active": false, "kinetic_energy": "H 94%", "motion": "stretches O–H"}, {"frequency_cm-1": 3413, "symmetry": "Au", "relative_intensity": 34, "raman_active": false, "kinetic_energy": "H 95%", "motion": "stretches O–H"}, {"frequency_cm-1": 3414, "symmetry": "Ag", "relative_intensity": null, "raman_active": true, "kinetic_energy": "H 94%", "motion": "stretches O–H"}, {"frequency_cm-1": 3514, "symmetry": "Ag", "relative_intensity": null, "raman_active": true, "kinetic_energy": "H 93%", "motion": "stretches O–H"}, {"frequency_cm-1": 3520, "symmetry": "Au", "relative_intensity": 100, "raman_active": false, "kinetic_energy": "H 93%", "motion": "stretches O–H"}, {"frequency_cm-1": 3628, "symmetry": "Au", "relative_intensity": 22, "raman_active": false, "kinetic_energy": "H 96%", "motion": "stretches O–H symmetrically"}, {"frequency_cm-1": 3630, "symmetry": "Ag", "relative_intensity": null, "raman_active": true, "kinetic_energy": "H 96%", "motion": "stretches O–H symmetrically"}, {"frequency_cm-1": 3712, "symmetry": "Ag", "relative_intensity": null, "raman_active": true, "kinetic_energy": "H 93%", "motion": "stretches O–H antisymmetrically"}, {"frequency_cm-1": 3712, "symmetry": "Au", "relative_intensity": 58, "raman_active": false, "kinetic_energy": "H 93%", "motion": "stretches O–H antisymmetrically"}]}, "structure": {"cell": {"a": 6.571, "b": 7.849, "c": 8.831, "alpha": 69.39, "beta": 83.89, "gamma": 74.23}, "sites": [["Ca", "2i", 0.0821, 0.0514, 0.1582], ["Co", "2i", 0.3244, 0.1759, 0.4036], ["H", "2i", 0.0781, 0.2752, 0.62], ["H", "2i", 0.0881, 0.5707, 0.1196], ["H", "2i", 0.161, 0.3647, 0.8876], ["H", "2i", 0.2677, 0.5541, 0.3207], ["H", "2i", 0.2744, 0.36, 0.6187], ["B", "2i", 0.461, 0.5184, 0.7909], ["P", "2i", 0.2055, 0.7638, 0.5484], ["P", "2i", 0.4388, 0.7885, 0.9349], ["O", "2i", 0.0026, 0.1852, 0.3626], ["O", "2i", 0.032, 0.3272, 0.9299], ["O", "2i", 0.1665, 0.76, 0.382], ["O", "2i", 0.2415, 0.9329, 0.9533], ["O", "2i", 0.2297, 0.2624, 0.5965], ["O", "2i", 0.327, 0.463, 0.2646], ["O", "2i", 0.327, 0.5564, 0.6517], ["O", "2i", 0.3517, 0.8908, 0.5383], ["O", "2i", 0.3635, 0.6496, 0.877], ["O", "2i", 0.3928, 0.1336, 0.1795], ["O", "2i", 0.4573, 0.3259, 0.895]], "relaxed_in": "r²SCAN+U (U = 2.3 eV on Co)", "starting_structure": "a calculated one from the Materials Project"}, "ground_state": {"method": "r²SCAN+U", "program": "dft", "energy_above_hull_meV_per_atom": 0, "magnetic_order": "ferromagnetic", "kind_of_order_is_decided_in_this_method": false}, "notes_on_the_results": {"notes": ["The second strongest line, at 1044 cm⁻¹, is 83% as strong as the strongest, so a small error could make them change places.", "The Born charges, as means over directions and each element's atoms, are 2.49 for Ca, 2.21 for Co, 0.60 for H, 2.51 for B, 3.53 for P and −1.57 for O. A line's dipole needn't follow from the mean Born charges, since their principal values run from 0.25 to 1.27 for H and from −2.89 to −0.78 for O.", "The lowest vibration at Γ, at 5i cm⁻¹, is too near zero to tell whether the crystal would distort.", "The remaining notes are on the crystal's structure and ground state.", "The magnetic order is undecided, since the lowest states are too close to rank with confidence."]}, "run_times": {"this_property": ["r²SCAN+U finite-difference Γ-point phonons with their ground state (42 atoms, 30 k-points, spin-polarised): 42 min on 16 vCPUs (AMD EPYC).", "r²SCAN+U single point with Berry-phase polarisation, 127 runs (42 atoms, 36 k-points, spin-polarised): 23 s to 2.4 min each on 16 vCPUs, summing to 83 min.", "HSE06 single point (42 atoms, 8 k-points, spin-polarised): 7.8 min on 16 vCPUs (AMD EPYC).", "HSE06 DFPT permittivity and Born charges with their ground state (42 atoms, 8 k-points, further k-points of its own for the field's response, spin-polarised): 7.3 min on 32 vCPUs (AMD EPYC).", "Together these used 39 vCPU-hours."]}}